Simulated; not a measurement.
{"formula": "BaSrCdSb2", "space_group": "Cmc2_1", "property": "Mössbauer parameters", "of": {"nucleus": "121Sb"}, "method": {"name": "r²SCAN+rVV10", "program": "dft", "known_error": "In our tests its isomer shifts missed 16 measured ones by 0.5 mm/s on average, and its quadrupole couplings missed 83 measured ones of various elements, three of them Sb's, by 10% in the median."}, "notes": ["The parameters are for atoms at rest. Velocities are for the γ ray of 37.13 keV. The coupling is eQVzz, for the ground level's tabulated quadrupole moment Q of −543 mb (Stone, IAEA, INDC(NDS)-0833, 2021). A site's number counts its element's sites in the structure's order.", "The isomer shift is against InSb, from the density at the nucleus by a straight line that is fitted to the measured shifts of 16 sites. In our tests that line put InSb itself at +0.47 mm/s, and not at zero. How well it ranks similar crystals hasn't been tested.", "Spin–orbit coupling is left out, which can move the gradients at and beside Sb. In our tests it moved some heavy elements' by next to nothing, and Bi's in Bi₂Se₃ by over half.", "Where the asymmetry is near 1, the signs and Vzz's axis say little.", "The remaining notes are on the crystal's structure and ground state.", "Without spin–orbit coupling, a narrow gap in r²SCAN+rVV10 of a compound of Sb, Te, Hg or Tl can be too wide as well as too narrow.", "With spin–orbit coupling a gap in r²SCAN+rVV10 is usually too narrow, so it needn't be nearer the real one than the gap without."], "values": {"sites": {"Sb1": {"isomer_shift_mm_per_s": 0.85, "quadrupole_coupling_mm_per_s": 8.05, "Vzz_1e21_V_per_m2": -18.4, "asymmetry": 0.46, "Vzz_axis": "at 84° to its shortest bond (to Cd)"}, "Sb2": {"isomer_shift_mm_per_s": 0.98, "quadrupole_coupling_mm_per_s": -7.73, "Vzz_1e21_V_per_m2": 17.6, "asymmetry": 0.83, "Vzz_axis": "at 36° to its shortest bond (to Cd)"}}, "mean_isomer_shift_mm_per_s": 0.92}, "structure": {"cell": {"a": 4.838, "b": 18.601, "c": 7.778}, "sites": [["Ba", "4a", 0, 0.2018, 0], ["Sr", "4a", 0, 0.023, 0.3094], ["Cd", "4a", 0, 0.4074, 0.1481], ["Sb", "4a", 0, 0.1669, 0.5499], ["Sb", "4a", 0, 0.4379, 0.5252]], "relaxed_in": "r²SCAN+rVV10", "starting_structure": "a calculated one, made by putting other elements into a structure from the Materials Project or the Crystallography Open Database and relaxing it with the learned potential PET-OMat"}, "ground_state": {"method": "r²SCAN+rVV10", "program": "dft", "energy_above_hull_meV_per_atom": 0, "magnetic_order": "none"}, "notes_on_the_results": {"notes": ["By Löwdin's projections, Sb1's valence shell holds 1.60 s and 4.18 p electrons, of which the p orbital along the axis of Vzz holds 1.47 electrons, and the two across it 1.36 each on average; Sb2's valence shell holds 1.54 s and 4.12 p electrons, of which the p orbital along the axis of Vzz holds 1.32 electrons, and the two across it 1.40 each on average. These counts move charge from anions to cations, so they compare only between sites with like neighbours, and to about 0.03 electron. In our tests an imbalance of under 0.2 electron followed the gradient poorly. In a few test crystals an s electron was worth about −19 mm/s of shift, and a p electron +1."]}, "run_times": {"this_property": ["r²SCAN+rVV10 single point with electric field gradients (10 atoms, 144 k-points): 59 s on 4 vCPUs (Intel Xeon).", "r²SCAN+rVV10 single point (10 atoms, 144 k-points): 70 s on 4 vCPUs (Intel Xeon).", "Together these used 8.6 vCPU-minutes."]}}